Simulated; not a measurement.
{"material": "ZrB₂ on AlGaSb₂(001)", "family": "semiconductors under one contact", "design": {"semiconductor": "AlGaSb2", "face": "(001)", "contact": "ZrB2"}, "name": "ZrB₂ on AlGaSb₂(001)", "semiconductor": "AlGaSb2", "semiconductor_face": "(001)", "contact": "ZrB2", "contact_structure": "AlB₂ type", "contact_space_group": "P6/mmm", "spin": "none, so any magnetic order is left out", "terminating_element": null, "segregated_element": null, "method": "Periodic cells of alternating semiconductor and contact, each with two interfaces and its own orientation of the contact, which takes the strain. The learned potential PET-MAD chose each cell's endings and arrangement. Our DFT code then relaxed all but the semiconductor's middle in r²SCAN (PAW, 480 eV). A barrier joins r²SCAN's Fermi level to the bulk's HSE06 band edges through the electrostatic potential in that middle, with spin–orbit coupling in the valence edge. It and the interface energy are means of the cell's two interfaces. The interface energy is against the bulk semiconductor and the strained contact, whose strain energy is the learned potential's, at the chemical potentials given, which are in the middle of any range that is left free, and against the pure element for any added atoms. That with no reservoir has each cell at the potentials that favour it least, of those that the two crystals allow with the difference between the two mixed elements held as given. A relaxation has settled once its forces are under 0.12 eV/Å and the next step promises under 0.03 eV, or once they are under 0.35 eV/Å and two steps have gained under 0.03 eV.", "check_against_measurements": {"summary": "The calculated electron barriers were compared with 84 published values, for cleanly laid metals and a few silicides on 16 semiconductors, and their difference between two semiconductors under one contact was 0.42 eV off (root mean square), or 0.38 eV without two partly finished cases. Diamond, SiC, GaN and ZnO were then set aside, as their barriers had been 0.6 to 1.2 eV off in separate checks of changing the contact, and on the other eleven it was 0.30 eV off, against 0.58 eV for predicting none, with barriers that were 0.16 eV too low on average, and nearly 0.4 eV on ZnS, ZnTe and CdTe. The difference between two contacts on one III–V crystal was worse than predicting none, and so was that between two nitrides or other such compounds on Si or Ge. On Ge, counting a later comparison, six of the seven contacts that were calculated under 0.35 eV measure 0.49 to 0.60. The ordered alloys, InAs, GaSb, AlSb, AlP, BP, BAs, BeTe, CdSe, the polar faces of CdS, compound contacts on any of these but Si and Ge, hole barriers, interface energies and the effect of changing the face are unchecked.", "properties": {"electron barrier": {"bar": "missed, with an error in a change of 0.42 eV, against a bar of 0.40 and 1.50 for predicting no change, once two partly finished cases are counted", "least_change_taken_as_resolved": "0.45 eV"}}, "failed": {"a barrier's change between two contacts on one III–V crystal": "an error in a change of 0.22 eV, against a bar of 0.40 and 0.17 for predicting no change", "a barrier's change between two nitrides or other such compounds on Si or Ge": "an error in a change of 0.36 eV, against a bar of 0.40 and 0.26 for predicting no change"}}, "notes": ["with one cell, the barrier is that of the arrangement found, and another search could give a different one", "every interface is clean and at 0 K; the search lets the outer 3 to 4 Å of each crystal mix, which for a reactive metal can take up most or all of the contact, as that may be only 11 Å thick", "the search is short and can miss the lowest arrangement, and the barriers have no image lowering or band bending", "the k-mesh is shifted to leave out the zone's centre, so states at a band's very edge aren't sampled; a negative barrier means that the Fermi level lies in the band, and its size is rough", "VASP supplied the band edges' small steps from the k-mesh to the true extrema, and the spin–orbit shift", "the two mixed elements' chemical potentials differ as the energies of formation of AlSb and GaSb do, or as nearly as the contact allows", "AlGaSb₂ is an ordered crystal, which stands for the alloy with equal parts", "a parent compound's calculated gap is 0.2 to 0.4 eV too narrow, so this crystal's is probably narrower than the real alloy's"], "caution": "Some of these results are doubtful; see the notes after them.", "electron_barrier_eV": 0.57, "hole_barrier_eV": 0.27, "hse06_band_gap_eV": 0.85, "interface_energy_J_per_m2": 1.91, "interface_energy_with_no_reservoir_J_per_m2": 3.17, "values_are": "means over the cells", "cells_without_a_result": 0, "barrier_standard_error_eV": 0.19, "barrier_standard_error_is": "from the difference between a cell's two interfaces", "chemical_potentials_against_the_elements_eV": {"Al": -0.3, "Ga": -0.23, "Sb": -0.23, "Zr": -1.6, "B": -0.8}, "cells": [{"contact_face": "(10-10)", "contact_strains_percent": [2.4, -1.1], "area_angstrom2": 114.0, "formula": "Al24B100Ga24Sb56Zr60", "electron_barrier_eV": 0.57, "hole_barrier_eV": 0.27, "interface_energy_J_per_m2": 1.91, "rough_electron_barriers_at_the_semiconductors_upper_and_lower_faces_from_the_field_in_its_middle_eV": [0.77, 0.38], "depth_of_the_deepest_atom_whose_bonding_differs_from_the_bulks_angstrom": 4.7, "k_mesh": [4, 2, 1], "largest_force_eV_per_angstrom": 0.108, "relaxation_settled": true, "thickest_mixed_layer_angstrom": 0.0, "contact_atoms": 160, "contact_atoms_over_3.6_angstrom_from_the_semiconductors": 127, "structure_from_the_learned_potential": {"lattice_angstrom": [[4.358, 8.716, 0.0], [-8.716, 8.716, 0.0], [1.317, 3.982, 42.556]], "species": ["Zr", "Zr", "Zr", "Zr", "Zr", "Zr", "Zr", "Zr", "Zr", "Zr", "B", "B", "B", "B", "B", "B", "B", "B", "B", "B", "B", "B", "B", "B", "B", "B", "B", "B", "B", "B", "Zr", "Zr", "Zr", "Zr", "Zr", "Zr", "Zr", "Zr", "Zr", "Zr", "Sb", "Sb", "Sb", "Sb", "Sb", "Sb", "Sb", "Sb", "Al", "Al", "Al", "Al", "Al", "Al", "Sb", "Sb", "Sb", "Sb", "Sb", "Sb", "Ga", "Ga", "Ga", "Ga", "Ga", "Ga", "Sb", "Sb", "Sb", "Sb", "Sb", "Sb", "Al", "Al", "Al", "Al", "Al", "Al", "Sb", "Sb", "Sb", "Sb", "Sb", "Sb", "Ga", "Ga", "Ga", "Ga", "Ga", "Ga", "Sb", "Sb", "Sb", "Sb", "Sb", "Sb", "Al", "Al", "Al", "Al", "Al", "Al", "Sb", "Sb", "Sb", "Sb", "Sb", "Sb", "Ga", "Ga", "Ga", "Ga", "Ga", "Ga", "Sb", "Sb", "Sb", "Sb", "Sb", "Sb", "Al", "Al", "Al", "Al", "Al", "Al", "Sb", "Sb", "Sb", "Sb", "Sb", "Sb", "Ga", "Ga", "Ga", "Ga", "Ga", "Sb", "Sb", "Sb", "Sb", "Sb", "Sb", "Ga", "Zr", "Zr", "Zr", "Zr", "Zr", "Zr", "Zr", "Zr", "Zr", "Zr", "B", "B", "B", "B", "B", "B", "B", "B", "B", "B", "B", "B", "B", "B", "B", "B", "B", "B", "B", "B", "Zr", "Zr", "Zr", "Zr", "Zr", "Zr", "Zr", "Zr", "Zr", "Zr", "B", "B", "B", "B", "B", "B", "B", "B", "B", "B", "B", "B", "B", "B", "B", "B", "B", "B", "B", "B", "Zr", "Zr", "Zr", "Zr", "Zr", "Zr", "Zr", "Zr", "Zr", "Zr", "B", "B", "B", "B", "B", "B", "B", "B", "B", "B", "B", "B", "B", "B", "B", "B", "B", "B", "B", "B", "Zr", "Zr", "Zr", "Zr", "Zr", "Zr", "Zr", "Zr", "Zr", "Zr", "B", "B", "B", "B", "B", "B", "B", "B", "B", "B", "B", "B", "B", "B", "B", "B", "B", "B", "B", "B"], "cartesian_positions_angstrom": [[-7.632, 8.716, -17.411], [-5.439, 13.085, -17.411], [-1.522, 10.457, -17.408], [1.525, 11.343, -17.408], [-2.395, 13.944, -17.398], [2.399, 7.856, -17.399], [0.221, 3.502, -17.389], [-4.575, 9.581, -17.389], [-0.65, 6.98, -17.366], [-3.705, 6.103, -17.365], [-6.535, 10.899, -16.51], [-3.477, 11.765, -16.488], [-0.877, 1.317, -16.487], [0.439, 9.165, -16.478], [-0.435, 12.633, -16.478], [-4.356, 15.257, -16.471], [1.318, 5.685, -16.439], [-5.673, 7.397, -16.437], [-1.742, 4.799, -16.43], [-2.612, 8.283, -16.431], [-1.084, 8.734, -15.654], [-3.272, 4.351, -15.653], [-1.954, 12.18, -15.628], [1.956, 9.62, -15.628], [-4.996, 11.324, -15.62], [0.64, 1.76, -15.62], [-2.836, 15.674, -15.606], [2.838, 6.128, -15.606], [-0.204, 5.238, -15.558], [-4.153, 7.846, -15.557], [1.822, 3.89, -14.714], [-6.176, 9.196, -14.711], [3.938, 8.308, -14.671], [-3.934, 13.492, -14.671], [-1.321, 3.034, -14.67], [-3.03, 10.05, -14.672], [0.003, 10.899, -14.652], [0.898, 7.513, -14.609], [-5.25, 5.567, -14.607], [-2.175, 6.542, -14.566], [-4.316, 7.925, -12.998], [-0.036, 5.159, -12.996], [-3.26, 4.232, -12.546], [-1.093, 8.859, -12.546], [-2.47, 13.114, -12.114], [2.469, 8.691, -12.116], [-5.588, 13.169, -12.079], [-7.49, 8.629, -12.078], [-2.178, 6.539, -11.159], [-6.532, 10.897, -10.88], [-2.229, 2.304, -10.803], [-2.118, 10.785, -10.801], [2.327, 6.53, -10.55], [-2.324, 15.274, -10.548], [-4.296, 6.575, -9.346], [-0.061, 6.503, -9.348], [0.009, 2.34, -9.288], [-4.36, 10.734, -9.288], [0.005, 10.899, -9.206], [-4.357, 15.253, -8.904], [-4.353, 4.408, -7.724], [-4.35, 8.646, -7.678], [-4.358, 12.931, -7.666], [-0.002, 0.142, -7.665], [-0.01, 4.43, -7.679], [-0.008, 8.67, -7.726], [-2.179, 13.075, -6.152], [-6.537, 8.716, -6.152], [2.179, 4.358, -6.152], [2.179, 8.716, -6.152], [-2.179, 4.358, -6.152], [-2.179, 8.716, -6.152], [-2.179, 10.896, -4.608], [-6.537, 6.537, -4.608], [-6.537, 10.896, -4.608], [2.179, 6.537, -4.608], [-2.179, 2.179, -4.608], [-2.179, 6.537, -4.608], [0.0, 10.896, -3.064], [-4.358, 6.537, -3.064], [-4.358, 10.896, -3.064], [-4.358, 15.254, -3.064], [0.0, 2.179, -3.064], [0.0, 6.537, -3.064], [-4.358, 4.358, -1.532], [-4.358, 8.716, -1.532], [-4.358, 13.075, -1.532], [0.0, 0.0, -1.532], [0.0, 4.358, -1.532], [0.0, 8.716, -1.532], [-2.179, 13.075, 0.0], [-6.537, 8.716, 0.0], [2.179, 4.358, 0.0], [2.179, 8.716, 0.0], [-2.179, 4.358, 0.0], [-2.179, 8.716, 0.0], [-2.179, 10.896, 1.544], [-6.537, 6.537, 1.544], [-6.537, 10.896, 1.544], [2.179, 6.537, 1.544], [-2.179, 2.179, 1.544], [-2.179, 6.537, 1.544], [0.0, 10.896, 3.088], [-4.358, 6.537, 3.088], [-4.358, 10.896, 3.088], [-4.358, 15.254, 3.088], [0.0, 2.179, 3.088], [0.0, 6.537, 3.088], [-4.358, 4.358, 4.62], [-4.358, 8.716, 4.62], [-4.358, 13.075, 4.62], [0.0, 0.0, 4.62], [0.0, 4.358, 4.62], [0.0, 8.716, 4.62], [-2.179, 13.075, 6.152], [-6.537, 8.716, 6.152], [2.179, 4.358, 6.152], [2.179, 8.716, 6.152], [-2.179, 4.358, 6.152], [-2.179, 8.716, 6.152], [-2.343, 10.892, 7.679], [-6.517, 6.569, 7.77], [-6.582, 10.891, 7.766], [2.214, 6.477, 7.712], [-2.019, 2.207, 7.613], [-2.276, 6.536, 7.754], [0.016, 10.917, 8.847], [-4.403, 10.561, 9.308], [0.004, 6.226, 9.235], [-4.368, 6.959, 9.388], [-0.013, 2.491, 9.338], [-4.402, 15.092, 9.343], [3.32, 8.808, 9.769], [0.767, 8.667, 9.929], [-4.285, 4.442, 10.159], [-4.226, 10.924, 11.974], [0.272, 5.707, 11.951], [-2.543, 4.509, 12.251], [-1.463, 12.435, 12.276], [-0.609, 8.733, 12.305], [-5.106, 14.778, 12.409], [-7.303, 10.531, 12.474], [2.576, 9.61, 12.501], [-3.56, 7.905, 12.538], [0.612, 11.002, 14.166], [-2.405, 10.153, 14.177], [-4.099, 17.006, 14.183], [-0.666, 3.166, 14.18], [-6.307, 12.706, 14.193], [1.493, 7.408, 14.192], [-5.375, 9.205, 14.206], [-4.57, 5.755, 14.207], [-1.491, 6.562, 14.204], [-3.253, 13.543, 14.242], [-7.389, 10.514, 15.111], [-6.518, 7.028, 15.138], [2.621, 9.647, 15.13], [-3.448, 7.913, 15.152], [-5.229, 14.866, 15.151], [-0.431, 8.775, 15.178], [-4.347, 11.409, 15.196], [0.444, 5.274, 15.194], [-2.613, 4.433, 15.21], [-1.299, 12.275, 15.222], [-0.211, 1.362, 15.958], [1.096, 9.214, 15.975], [-1.943, 8.349, 16.002], [-5.867, 10.957, 16.001], [0.227, 12.71, 16.022], [-3.692, 15.308, 16.012], [-4.994, 7.47, 16.017], [1.965, 5.714, 16.016], [-1.082, 4.849, 16.031], [-2.825, 11.832, 16.044], [3.059, 7.905, 16.92], [-2.17, 2.672, 16.927], [-6.96, 8.778, 16.928], [0.882, 3.535, 16.932], [-0.858, 10.522, 16.941], [-3.037, 6.17, 16.946], [-3.905, 9.65, 16.948], [0.011, 7.036, 16.948], [-4.787, 13.139, 16.951], [-1.731, 14.014, 16.956], [1.103, 9.215, 17.86], [1.972, 5.725, 17.873], [-5.874, 10.953, 17.867], [-2.822, 11.828, 17.888], [-1.947, 8.347, 17.873], [-1.078, 4.852, 17.88], [-0.206, 1.366, 17.85], [-3.696, 15.318, 17.87], [-5.0, 7.475, 17.874], [0.232, 12.702, 17.881], [-0.423, 8.782, 18.77], [0.447, 5.289, 18.774], [-7.399, 10.518, 18.763], [-4.349, 11.392, 18.777], [-3.474, 7.91, 18.775], [-2.604, 4.418, 18.777], [2.626, 9.65, 18.759], [-5.221, 14.882, 18.772], [-6.528, 7.039, 18.773], [-1.296, 12.264, 18.781], [-1.512, 6.602, 19.683], [-0.641, 3.109, 19.677], [-4.131, 17.062, 19.675], [-5.438, 9.215, 19.68], [-4.563, 5.728, 19.686], [0.668, 10.957, 19.68], [1.538, 7.476, 19.678], [-6.308, 12.699, 19.68], [-3.258, 13.573, 19.687], [-2.384, 10.086, 19.685], [-0.422, 8.783, 20.596], [0.448, 5.293, 20.593], [-7.399, 10.521, 20.592], [-4.348, 11.391, 20.598], [-3.475, 7.909, 20.597], [-2.602, 4.419, 20.596], [2.627, 9.653, 20.591], [-5.219, 14.883, 20.594], [-6.528, 7.037, 20.594], [-1.295, 12.263, 20.6], [-1.949, 8.348, 21.508], [-1.077, 4.857, 21.502], [-0.209, 1.372, 21.502], [-5.872, 10.956, 21.504], [-5.002, 7.472, 21.503], [0.228, 12.698, 21.509], [1.101, 9.22, 21.506], [1.972, 5.731, 21.502], [-3.695, 15.317, 21.502], [-2.822, 11.826, 21.51], [-3.038, 6.165, 22.412], [-2.167, 2.678, 22.416], [3.061, 7.914, 22.413], [-6.963, 8.78, 22.411], [-1.733, 14.002, 22.416], [-0.859, 10.523, 22.423], [0.014, 7.045, 22.414], [0.885, 3.55, 22.411], [-4.781, 13.134, 22.415], [-3.91, 9.651, 22.418], [-1.949, 8.351, 23.334], [-1.077, 4.859, 23.32], [-0.208, 1.375, 23.328], [-5.872, 10.955, 23.329], [-5.001, 7.471, 23.32], [0.229, 12.696, 23.334], [1.101, 9.223, 23.336], [1.972, 5.734, 23.319], [-3.693, 15.314, 23.32], [-2.821, 11.823, 23.338], [-3.478, 7.908, 24.221], [-2.602, 4.422, 24.22], [2.624, 9.66, 24.24], [-7.398, 10.524, 24.221], [-6.526, 7.032, 24.218], [-1.302, 12.256, 24.242], [-0.419, 8.791, 24.241], [0.447, 5.299, 24.217], [-5.219, 14.882, 24.215], [-4.345, 11.387, 24.241]]}, "structure_relaxed_in_r2scan": {"lattice_angstrom": [[4.358, 8.716, 0.0], [-8.716, 8.716, 0.0], [1.324, 3.993, 42.588]], "species": ["Zr", "Zr", "Zr", "Zr", "Zr", "Zr", "Zr", "Zr", "Zr", "Zr", "B", "B", "B", "B", "B", "B", "B", "B", "B", "B", "B", "B", "B", "B", "B", "B", "B", "B", "B", "B", "Zr", "Zr", "Zr", "Zr", "Zr", "Zr", "Zr", "Zr", "Zr", "Zr", "Sb", "Sb", "Sb", "Sb", "Sb", "Sb", "Sb", "Sb", "Al", "Al", "Al", "Al", "Al", "Al", "Sb", "Sb", "Sb", "Sb", "Sb", "Sb", "Ga", "Ga", "Ga", "Ga", "Ga", "Ga", "Sb", "Sb", "Sb", "Sb", "Sb", "Sb", "Al", "Al", "Al", "Al", "Al", "Al", "Sb", "Sb", "Sb", "Sb", "Sb", "Sb", "Ga", "Ga", "Ga", "Ga", "Ga", "Ga", "Sb", "Sb", "Sb", "Sb", "Sb", "Sb", "Al", "Al", "Al", "Al", "Al", "Al", "Sb", "Sb", "Sb", "Sb", "Sb", "Sb", "Ga", "Ga", "Ga", "Ga", "Ga", "Ga", "Sb", "Sb", "Sb", "Sb", "Sb", "Sb", "Al", "Al", "Al", "Al", "Al", "Al", "Sb", "Sb", "Sb", "Sb", "Sb", "Sb", "Ga", "Ga", "Ga", "Ga", "Ga", "Sb", "Sb", "Sb", "Sb", "Sb", "Sb", "Ga", "Zr", "Zr", "Zr", "Zr", "Zr", "Zr", "Zr", "Zr", "Zr", "Zr", "B", "B", "B", "B", "B", "B", "B", "B", "B", "B", "B", "B", "B", "B", "B", "B", "B", "B", "B", "B", "Zr", "Zr", "Zr", "Zr", "Zr", "Zr", "Zr", "Zr", "Zr", "Zr", "B", "B", "B", "B", "B", "B", "B", "B", "B", "B", "B", "B", "B", "B", "B", "B", "B", "B", "B", "B", "Zr", "Zr", "Zr", "Zr", "Zr", "Zr", "Zr", "Zr", "Zr", "Zr", "B", "B", "B", "B", "B", "B", "B", "B", "B", "B", "B", "B", "B", "B", "B", "B", "B", "B", "B", "B", "Zr", "Zr", "Zr", "Zr", "Zr", "Zr", "Zr", "Zr", "Zr", "Zr", "B", "B", "B", "B", "B", "B", "B", "B", "B", "B", "B", "B", "B", "B", "B", "B", "B", "B", "B", "B"], "cartesian_positions_angstrom": [[-7.637, 8.716, -17.442], [-5.44, 13.088, -17.442], [-1.521, 10.461, -17.433], [1.519, 11.342, -17.433], [-2.397, 13.942, -17.422], [2.394, 7.861, -17.421], [0.214, 3.502, -17.415], [-4.574, 9.586, -17.415], [-0.654, 6.986, -17.391], [-3.707, 6.1, -17.391], [-6.539, 10.902, -16.539], [-3.481, 11.767, -16.52], [-0.88, 1.321, -16.52], [0.434, 9.168, -16.515], [-0.437, 12.635, -16.515], [-4.36, 15.261, -16.512], [1.314, 5.69, -16.478], [-5.675, 7.397, -16.478], [-1.749, 4.802, -16.466], [-2.612, 8.284, -16.465], [-1.081, 8.727, -15.672], [-3.28, 4.361, -15.67], [-1.956, 12.172, -15.649], [1.953, 9.631, -15.65], [-4.996, 11.32, -15.641], [0.635, 1.765, -15.64], [-2.846, 15.674, -15.624], [2.844, 6.127, -15.623], [-0.203, 5.246, -15.598], [-4.159, 7.84, -15.598], [1.836, 3.906, -14.75], [-6.196, 9.179, -14.751], [3.934, 8.323, -14.711], [-3.936, 13.481, -14.711], [-1.346, 3.053, -14.702], [-3.015, 10.033, -14.702], [-0.001, 10.9, -14.682], [0.916, 7.524, -14.628], [-5.276, 5.561, -14.628], [-2.181, 6.543, -14.544], [-4.335, 7.922, -13.065], [-0.026, 5.162, -13.068], [-3.295, 4.145, -12.512], [-1.065, 8.939, -12.516], [-2.539, 13.093, -12.09], [2.536, 8.704, -12.088], [-5.605, 13.097, -12.091], [-7.473, 8.702, -12.09], [-2.184, 6.542, -11.247], [-6.538, 10.898, -10.766], [-2.259, 2.305, -10.755], [-2.101, 10.776, -10.756], [2.325, 6.489, -10.573], [-2.33, 15.308, -10.573], [-4.288, 6.576, -9.371], [-0.076, 6.502, -9.373], [-0.022, 2.338, -9.236], [-4.337, 10.739, -9.237], [-0.001, 10.897, -9.138], [-4.36, 15.255, -8.92], [-4.346, 4.424, -7.714], [-4.347, 8.629, -7.67], [-4.355, 12.95, -7.651], [-0.004, 0.127, -7.65], [-0.012, 4.449, -7.67], [-0.013, 8.653, -7.715], [-2.179, 13.075, -6.152], [-6.537, 8.716, -6.152], [2.179, 4.358, -6.152], [2.179, 8.716, -6.152], [-2.179, 4.358, -6.152], [-2.179, 8.716, -6.152], [-2.179, 10.896, -4.608], [-6.537, 6.537, -4.608], [-6.537, 10.896, -4.608], [2.179, 6.537, -4.608], [-2.179, 2.179, -4.608], [-2.179, 6.537, -4.608], [0.0, 10.896, -3.064], [-4.358, 6.537, -3.064], [-4.358, 10.896, -3.064], [-4.358, 15.254, -3.064], [0.0, 2.179, -3.064], [0.0, 6.537, -3.064], [-4.358, 4.358, -1.532], [-4.358, 8.716, -1.532], [-4.358, 13.075, -1.532], [0.0, 0.0, -1.532], [0.0, 4.358, -1.532], [0.0, 8.716, -1.532], [-2.179, 13.075, 0.0], [-6.537, 8.716, 0.0], [2.179, 4.358, 0.0], [2.179, 8.716, 0.0], [-2.179, 4.358, 0.0], [-2.179, 8.716, 0.0], [-2.179, 10.896, 1.544], [-6.537, 6.537, 1.544], [-6.537, 10.896, 1.544], [2.179, 6.537, 1.544], [-2.179, 2.179, 1.544], [-2.179, 6.537, 1.544], [0.0, 10.896, 3.088], [-4.358, 6.537, 3.088], [-4.358, 10.896, 3.088], [-4.358, 15.254, 3.088], [0.0, 2.179, 3.088], [0.0, 6.537, 3.088], [-4.358, 4.358, 4.62], [-4.358, 8.716, 4.62], [-4.358, 13.075, 4.62], [0.0, 0.0, 4.62], [0.0, 4.358, 4.62], [0.0, 8.716, 4.62], [-2.179, 13.075, 6.152], [-6.537, 8.716, 6.152], [2.179, 4.358, 6.152], [2.179, 8.716, 6.152], [-2.179, 4.358, 6.152], [-2.179, 8.716, 6.152], [-2.367, 10.896, 7.68], [-6.553, 6.572, 7.776], [-6.583, 10.886, 7.773], [2.185, 6.471, 7.72], [-2.003, 2.197, 7.606], [-2.196, 6.537, 7.752], [0.019, 10.877, 8.798], [-4.414, 10.51, 9.348], [0.017, 6.189, 9.292], [-4.332, 6.867, 9.366], [-0.003, 2.472, 9.369], [-4.415, 15.137, 9.358], [3.273, 8.824, 9.788], [0.733, 8.638, 9.93], [-4.272, 4.34, 10.166], [-4.283, 10.876, 11.992], [0.336, 5.425, 12.072], [-2.584, 4.562, 12.277], [-1.508, 12.459, 12.245], [-0.63, 8.66, 12.247], [-5.087, 14.791, 12.377], [-7.294, 10.505, 12.454], [2.567, 9.658, 12.511], [-3.962, 7.8, 12.054], [0.61, 11.037, 14.141], [-2.392, 10.135, 14.165], [-4.082, 17.006, 14.153], [-0.641, 3.22, 14.156], [-6.304, 12.741, 14.166], [1.516, 7.444, 14.188], [-5.344, 9.174, 14.175], [-4.589, 5.773, 14.199], [-1.554, 6.635, 14.209], [-3.252, 13.575, 14.234], [-7.365, 10.537, 15.09], [-6.514, 7.04, 15.139], [2.64, 9.674, 15.1], [-3.453, 7.928, 15.169], [-5.23, 14.894, 15.141], [-0.434, 8.792, 15.169], [-4.339, 11.424, 15.153], [0.439, 5.321, 15.141], [-2.615, 4.467, 15.182], [-1.304, 12.279, 15.208], [-0.195, 1.39, 15.946], [1.101, 9.24, 15.963], [-1.944, 8.37, 16.017], [-5.858, 10.973, 15.978], [0.222, 12.728, 16.014], [-3.689, 15.33, 16.013], [-4.99, 7.482, 16.027], [1.968, 5.743, 16.0], [-1.085, 4.884, 16.008], [-2.822, 11.841, 16.028], [3.062, 7.926, 16.902], [-2.166, 2.703, 16.893], [-6.95, 8.789, 16.908], [0.884, 3.574, 16.909], [-0.859, 10.547, 16.929], [-3.038, 6.187, 16.941], [-3.902, 9.667, 16.933], [0.012, 7.052, 16.934], [-4.785, 13.153, 16.931], [-1.73, 14.025, 16.945], [1.111, 9.236, 17.847], [1.974, 5.748, 17.858], [-5.875, 10.972, 17.847], [-2.822, 11.843, 17.874], [-1.945, 8.364, 17.869], [-1.074, 4.871, 17.865], [-0.199, 1.388, 17.83], [-3.698, 15.336, 17.858], [-4.997, 7.492, 17.865], [0.235, 12.716, 17.871], [-0.417, 8.798, 18.762], [0.45, 5.308, 18.763], [-7.396, 10.539, 18.746], [-4.345, 11.406, 18.767], [-3.47, 7.926, 18.772], [-2.601, 4.435, 18.767], [2.63, 9.672, 18.744], [-5.217, 14.898, 18.761], [-6.526, 7.054, 18.766], [-1.292, 12.276, 18.774], [-1.51, 6.616, 19.678], [-0.637, 3.129, 19.665], [-4.129, 17.078, 19.663], [-5.436, 9.23, 19.673], [-4.562, 5.744, 19.679], [0.673, 10.972, 19.671], [1.543, 7.492, 19.67], [-6.306, 12.717, 19.669], [-3.257, 13.586, 19.677], [-2.382, 10.102, 19.681], [-0.418, 8.798, 20.594], [0.452, 5.309, 20.59], [-7.397, 10.538, 20.585], [-4.347, 11.405, 20.594], [-3.472, 7.923, 20.596], [-2.599, 4.434, 20.593], [2.632, 9.67, 20.587], [-5.216, 14.897, 20.591], [-6.525, 7.051, 20.592], [-1.292, 12.276, 20.599], [-1.944, 8.363, 21.503], [-1.073, 4.872, 21.496], [-0.205, 1.387, 21.494], [-5.869, 10.972, 21.497], [-4.999, 7.486, 21.498], [0.232, 12.71, 21.503], [1.106, 9.236, 21.5], [1.976, 5.746, 21.495], [-3.692, 15.332, 21.495], [-2.819, 11.839, 21.505], [-3.036, 6.178, 22.414], [-2.163, 2.694, 22.417], [3.064, 7.927, 22.418], [-6.962, 8.793, 22.414], [-1.731, 14.019, 22.419], [-0.857, 10.536, 22.424], [0.018, 7.054, 22.418], [0.888, 3.566, 22.414], [-4.78, 13.148, 22.42], [-3.908, 9.661, 22.42], [-1.945, 8.364, 23.335], [-1.076, 4.872, 23.32], [-0.205, 1.391, 23.326], [-5.868, 10.965, 23.327], [-4.997, 7.484, 23.321], [0.233, 12.71, 23.335], [1.104, 9.242, 23.336], [1.974, 5.747, 23.321], [-3.689, 15.327, 23.321], [-2.817, 11.831, 23.337], [-3.475, 7.923, 24.224], [-2.597, 4.432, 24.224], [2.626, 9.672, 24.244], [-7.394, 10.536, 24.227], [-6.523, 7.044, 24.223], [-1.3, 12.265, 24.245], [-0.414, 8.808, 24.246], [0.451, 5.312, 24.224], [-5.215, 14.895, 24.225], [-4.34, 11.4, 24.245]]}}], "notes_on_the_results": {"notes": ["in cell 1 the two interfaces together are rich in the semiconductor's anions, as the search could choose among a face's endings and add atoms; a real contact with fewer to draw on could have another barrier", "the search could add or remove atoms at the chemical potentials given, as if from a reservoir, and the interface energy includes what that gained; had the two crystals been their only source, with pure elements left over or the alloy's proportions shifted, the same cells would give 3.17 J/m², or less if those elements reacted in turn", "along (001) this ordered alloy is a stack of pure planes, and the search tried only three of each face's four endings, so which parent compound's layer meets the contact, and a surplus of up to a plane, may come from that limit or from only a slight preference"]}, "run_times": ["structure search with the learned potential PET-MAD, 3 runs (124 to 264 atoms): 616 to 1,687 s each on 16 vCPUs (AMD EPYC).", "r²SCAN relaxation in our DFT code (264 atoms): 1,169 s on 60 vCPUs (AMD EPYC).", "r²SCAN single point in our DFT code (264 atoms): 1,063 s on 60 vCPUs (Intel Xeon)."]}